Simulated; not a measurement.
{"formula": "Zn2SnSiP4", "space_group": "I-4", "property": "band gap under pressure", "method": {"name": "r²SCAN, from cells of slightly less and more volume with the shape and atoms relaxed, at 0 K", "program": "dft", "known_error": "In our tests of r²SCAN on nine mostly stiff crystals without moments, the gap's dE/d ln V was on average 1.0 eV from the measured one and its dE/dP 7 meV per GPa, though a soft crystal's error per GPa can be many times that."}, "notes": ["The slopes leave out spin–orbit coupling, which can change them.", "The remaining notes are on the crystal's structure and ground state.", "The gap in r²SCAN is typically 20 to 30% too narrow, by our tests."], "caution": "Some of these results are doubtful; see the notes after them.", "structure": {"cell": {"a": 5.512, "c": 10.9}, "sites": [["Zn", "2a", 0, 0, 0], ["Zn", "2c", 0, 0.5, 0.25], ["Sn", "2b", 0, 0, 0.5], ["Si", "2d", 0, 0.5, 0.75], ["P", "8g", 0.2284, 0.2482, 0.8667]], "relaxed_in": "r²SCAN", "starting_structure": "a calculated one from the Open Quantum Materials Database"}, "values": {"gap_slope_with_pressure_meV_per_GPa": -11.9, "gap_slope_with_log_volume_eV": 0.98, "least_direct_gap_slope_with_log_volume_eV": 1.32, "hydrostatic_bulk_modulus_GPa": 82.5}, "ground_state": {"method": "r²SCAN", "program": "dft", "energy_above_hull_meV_per_atom": 9, "band_gap_eV": 1.47, "band_gap_with_spin_orbit_eV": 1.45, "magnetic_order": "none"}, "notes_on_the_results": {"notes": ["With 2% less and more volume (steps of 0.02 in ln V), and the shape and atoms relaxed, the pressure changes by +1.73 and −1.57 GPa, which is a bulk modulus of 82.5 GPa. Each 1% of volume changes a by 0.34% and c by 0.31%.", "The r²SCAN gap changes by −19 meV when squeezed and by +20 meV when stretched, so dE/d ln V is 0.98 eV and dE/dP is −11.9 meV per GPa.", "The least direct gap changes by −30 meV when squeezed and by +23 meV when stretched, so its dE/d ln V is 1.32 eV and its dE/dP is −16.0 meV per GPa.", "A slope of under 1 eV in the volume is within the method's error, so even its sign is unsure."]}, "run_times": {"this_property": ["r²SCAN relaxation in a fixed cell, 5 runs (8 atoms, 245 k-points): from 6 s (1 step) to 10 s (3 steps) on 16 vCPUs, summing to 39 s.", "r²SCAN single point with band energies, 3 runs (8 atoms, bands at 26 k-points): from 9 s (75 k-points) to 10 s (4×4×4 k-mesh) on 4 vCPUs (AMD EPYC), summing to 28 s.", "Together these used 12 vCPU-minutes."]}}